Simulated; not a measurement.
{"material": "amorphous SiO₂/largely crystalline HfO₂ with an oxide layer of 50% Pa and 50% Ti, at 3.6×10¹⁴ cations/cm²", "family": "thinner and thicker dipole layers between amorphous silica and largely crystalline hafnia", "design": {"dopant": "Pa", "codopant": "Ti", "share": 50, "cations": 4}, "added_cations_1e14_per_cm2": {"Pa": 1.81, "Ti": 1.81}, "method": "Learned potentials made this structure. NEP89 quenched the two films, and PET-MAD relaxed them, and then, with every mass set to 25 u, melted the middle of the stack at 5000 K, held it at 3200 K for 4.5 ps, cooled it to 1400 K in 9 ps and then to 100 K, and relaxed it. r²SCAN at 500 eV (PAW, Γ point, dipole correction) then relaxed it for up to 12 steps, towards 0.12 eV/Å. Atoms tagged 0 stayed where the potentials put them, and those tagged 2 moved as one body. The undoped stacks' and crystalline oxides' values were calculated beforehand in the DFT code, with the same PAW files. A threshold shift is the vacuum step of a blank, which is the same stack with a layer of HfO₂, less this stack's. The blank's layer has as many cations as this one. What HSE06 adds to the blank is taken from a blank with eight. No cell was tested for whether bonds still join the silica to the hafnia.", "check_against_measurements": "At this dose the method failed its check. With La, Al and Y, mean shifts from the blank were 0.165 V off, where predicting no shift gives 0.166, though the three came out in the measured order. From the stack with no layer, which wasn't the check's zero, they were 0.05 V off. The measured values were interpolated or scaled from other doses, and the other elements and quantities are unchecked at this one. No measured shift was compared for Pa. Measured with Ti alone, in other stacks: about +0.25 V for 1 nm of its oxide (Maeng et al., Applied Physics Letters 96, 082905, 2010).", "limits": "There is no silicon channel, gate metal or fixed charge, and the layer was put at the interface by hand. The potentials have no explicit long-range electrostatics. PET-MAD's energies favour large dipoles more than r²SCAN's do, so it probably exaggerates differences between layers. The slab's free faces can set its gap. The melt's height is fixed by an assumed volume for each oxide, which the added thickness mostly repeats.", "note": "This is one small glass. Its step scatters from glass to glass by 0.6 to 1.2 V, depending on the layer, so only the mean of many is a prediction. A state's shares are as the DFT code divides it among the atoms, and another division would give other shares.", "zero_of_the_shifts": "The blank only adds HfO₂ to HfO₂, which should shift nothing, yet its vacuum step lies 0.21 ± 0.05 V from that of the stack with no layer, for an unknown cause. So the zero of these shifts is unsure by about that much, and those from the blank were mostly more negative than the measured ones. This layer's mean shift is negative from the blank and positive from the stack with no layer, so the calculation doesn't show which way it moves a threshold.", "threshold_shift_of_all_cells_V": {"mean": -0.113, "standard_error": 0.058, "cells": 128, "mean_from_the_stack_with_no_layer": 0.1}, "r2SCAN": {"vacuum_step_hafnia_less_silica_eV": -0.689, "slab_gap_eV": 3.104, "highest_filled_state_shares": {"O": 0.72, "Si": 0.0, "Hf": 0.01, "Ti": 0.0, "Pa": 0.27}, "lowest_empty_state_shares": {"O": 0.16, "Si": 0.01, "Hf": 0.01, "Ti": 0.53, "Pa": 0.29}, "threshold_shift_V": -0.708, "largest_force_left_eV_per_angstrom": 0.839, "dopants": {"Pa": {"effective_coordination_number": 4.23, "oxygen_bond_angstrom": 2.105, "share_of_its_oxygens_on_Si": 0.0, "share_of_its_oxygens_on_Hf": 0.62}, "Ti": {"effective_coordination_number": 4.05, "oxygen_bond_angstrom": 1.867, "share_of_its_oxygens_on_Si": 0.4, "share_of_its_oxygens_on_Hf": 0.7}}, "Si_O_Si_bridges": 46, "oxygens_on_one_Si": 4, "O_O_bonds": 0}, "structure_from_the_learned_potentials": {"cell_angstrom": [10.5, 10.5, 28.0], "elements": "O Si Si Si O O O Si O O O Si Si O Si O Si Si Si O Si O O Si O O O Si Si O O O O O Si O O Si O O Si O O O O Si O O Si O O O O Si O Si O O O Si Si O O Si O O O O O O O O O O O O O O O Hf O O O Hf O O O Hf O O Hf O Hf O O O O Hf O O O Hf O O Hf O O Hf Hf Hf O O O Hf O Hf O O O O O Hf Hf Hf Hf O O O Hf Hf O O Hf O O O Hf Hf Hf O Hf O O O O O Ti O Pa O O O O Ti O O Pa", "tags": "0011110000011011100100011010011000111010011111001101010011111000110111101221211111121212122121112112222112212112212122121212211112221222112122211111111111111", "positions_angstrom": [[3.377, 3.662, 5.958], [4.443, 4.417, 6.942], [7.153, 6.568, 9.107], [2.941, 1.822, 13.633], [7.626, 6.981, 12.227], [1.085, 4.495, 14.161], [4.053, 10.207, 8.407], [3.452, 9.07, 7.404], [10.32, 10.194, 5.772], [0.429, 7.787, 7.055], [9.6, 4.135, 7.27], [3.394, 9.567, 12.483], [4.673, 0.265, 9.806], [0.727, 4.237, 5.314], [4.44, 4.331, 12.696], [4.066, 1.755, 9.919], [0.888, 7.935, 11.533], [1.226, 7.245, 8.403], [0.24, 4.218, 8.388], [3.372, 5.442, 13.126], [5.361, 7.169, 6.886], [0.87, 9.965, 8.227], [9.397, 2.346, 5.281], [8.357, 8.147, 11.346], [0.742, 1.239, 10.084], [4.699, 8.564, 6.5], [8.177, 1.94, 10.793], [9.644, 3.925, 5.683], [10.428, 0.563, 8.902], [3.667, 0.372, 13.441], [9.026, 10.424, 9.459], [4.219, 6.012, 6.819], [7.773, 5.666, 7.914], [6.551, 6.678, 5.894], [1.217, 2.393, 11.108], [4.099, 2.982, 13.554], [9.851, 3.811, 9.687], [0.819, 9.331, 6.727], [6.738, 1.592, 13.26], [2.749, 7.837, 8.242], [1.814, 3.294, 6.161], [8.192, 7.628, 9.798], [2.176, 1.818, 12.213], [7.763, 3.931, 16.843], [5.495, 0.897, 15.411], [1.885, 5.818, 13.675], [6.019, 4.172, 6.549], [0.948, 5.666, 8.5], [7.78, 0.41, 10.384], [6.306, 0.378, 9.714], [9.992, 1.498, 7.648], [9.857, 8.38, 11.859], [1.41, 1.772, 5.751], [3.672, 3.321, 9.876], [2.364, 9.515, 6.276], [7.235, 5.285, 6.404], [1.915, 9.136, 11.952], [2.075, 3.478, 10.246], [0.862, 7.714, 9.929], [9.109, 3.26, 11.04], [7.088, 5.486, 11.826], [4.112, 3.984, 8.467], [5.928, 7.349, 8.414], [10.37, 1.303, 6.067], [6.58, 5.619, 10.288], [10.412, 2.894, 11.922], [1.483, 3.366, 7.759], [7.678, 9.677, 11.546], [4.303, 9.852, 11.128], [8.29, 4.4, 11.816], [4.408, 4.043, 11.104], [8.346, 4.826, 5.288], [0.097, 1.764, 16.813], [3.505, 5.397, 20.902], [0.004, 0.146, 20.898], [8.842, 1.536, 18.957], [7.004, 7.925, 20.711], [5.401, 4.037, 18.526], [3.442, 1.344, 17.199], [3.636, 8.163, 18.574], [5.217, 6.75, 18.99], [1.661, 1.556, 18.989], [2.021, 6.721, 15.02], [0.005, 3.923, 22.287], [1.906, 9.329, 18.399], [8.753, 2.63, 22.658], [0.129, 4.315, 16.79], [1.754, 1.26, 21.181], [9.186, 3.104, 14.621], [5.254, 7.882, 22.667], [3.505, 3.922, 22.284], [6.721, 8.397, 14.515], [5.256, 1.259, 21.181], [1.695, 4.123, 18.827], [1.84, 6.819, 19.011], [6.957, 1.614, 17.239], [3.503, 2.671, 20.698], [8.636, 0.206, 17.265], [5.214, 1.584, 19.072], [1.758, 5.07, 22.718], [3.504, 0.144, 20.895], [8.754, 6.515, 21.198], [1.754, 2.629, 22.652], [3.554, 6.821, 16.946], [1.795, 5.602, 17.366], [8.755, 10.326, 22.715], [0.005, 5.399, 20.906], [6.971, 8.106, 18.575], [0.003, 9.179, 22.294], [1.635, 0.318, 16.939], [3.907, 8.447, 13.563], [5.254, 2.628, 22.653], [10.497, 2.675, 20.7], [8.85, 5.56, 17.505], [5.255, 5.069, 22.717], [0.025, 8.298, 18.56], [10.495, 7.926, 20.712], [8.752, 7.883, 22.673], [10.484, 6.808, 17.182], [7.003, 2.673, 20.699], [8.733, 6.804, 19.092], [8.754, 1.263, 21.184], [7.155, 2.986, 18.659], [5.257, 6.511, 21.195], [7.006, 3.922, 22.286], [6.959, 9.534, 17.077], [5.256, 9.331, 18.944], [8.916, 4.153, 18.976], [5.272, 0.292, 17.396], [3.504, 9.178, 22.29], [7.006, 5.398, 20.903], [1.756, 10.325, 22.712], [0.072, 2.896, 18.589], [5.253, 10.325, 22.713], [1.752, 7.883, 22.665], [8.756, 5.071, 22.719], [5.183, 5.414, 17.106], [3.464, 2.859, 18.55], [7.005, 9.177, 22.293], [3.366, 4.299, 17.034], [1.755, 6.512, 21.195], [7.005, 0.145, 20.898], [3.502, 7.923, 20.71], [8.711, 9.263, 18.82], [1.194, 6.612, 12.418], [1.861, 1.918, 14.845], [3.146, 8.291, 15.301], [5.669, 4.301, 15.495], [7.014, 2.726, 15.109], [8.208, 0.597, 15.24], [7.046, 6.53, 17.143], [4.099, 9.183, 16.692], [1.941, 9.537, 15.365], [0.322, 3.168, 15.217], [10.364, 9.7, 17.036], [5.971, 4.919, 12.856], [6.595, 10.147, 13.998]]}, "structure_after_r2SCAN": {"cell_angstrom": [10.5, 10.5, 28.0], "elements": "O Si Si Si O O O Si O O O Si Si O Si O Si Si Si O Si O O Si O O O Si Si O O O O O Si O O Si O O Si O O O O Si O O Si O O O O Si O Si O O O Si Si O O Si O O O O O O O O O O O O O O O Hf O O O Hf O O O Hf O O Hf O Hf O O O O Hf O O O Hf O O Hf O O Hf Hf Hf O O O Hf O Hf O O O O O Hf Hf Hf Hf O O O Hf Hf O O Hf O O O Hf Hf Hf O Hf O O O O O Ti O Pa O O O O Ti O O Pa", "tags": "0011110000011011100100011010011000111010011111001101010011111000110111101221211111121212122121112112222112212112212122121212211112221222112122211111111111111", "positions_angstrom": [[3.377, 3.662, 5.958], [4.443, 4.417, 6.942], [7.181, 6.604, 9.092], [3.098, 1.858, 13.567], [7.722, 6.977, 12.185], [1.372, 4.568, 13.964], [4.053, 10.207, 8.407], [3.452, 9.07, 7.404], [10.32, 10.194, 5.772], [0.429, 7.787, 7.055], [9.6, 4.135, 7.27], [3.548, 9.61, 12.426], [4.727, 0.285, 9.758], [0.727, 4.237, 5.314], [4.567, 4.386, 12.622], [4.12, 1.765, 9.913], [0.98, 8.027, 11.516], [1.226, 7.245, 8.403], [0.24, 4.218, 8.388], [3.607, 5.594, 13.021], [5.361, 7.169, 6.886], [0.87, 9.965, 8.227], [9.397, 2.346, 5.281], [8.419, 8.189, 11.343], [0.768, 1.218, 10.08], [4.699, 8.564, 6.5], [8.207, 1.943, 10.705], [9.644, 3.925, 5.683], [10.428, 0.563, 8.902], [3.824, 0.422, 13.372], [9.04, 10.397, 9.417], [4.219, 6.012, 6.819], [7.773, 5.666, 7.914], [6.551, 6.678, 5.894], [1.259, 2.364, 11.11], [4.228, 3.038, 13.466], [9.906, 3.767, 9.683], [0.819, 9.331, 6.727], [7.208, 1.936, 13.225], [2.749, 7.837, 8.242], [1.814, 3.294, 6.161], [8.213, 7.674, 9.782], [2.245, 1.816, 12.202], [7.656, 4.632, 16.742], [5.868, 1.28, 15.203], [2.133, 5.949, 13.61], [6.019, 4.172, 6.549], [0.948, 5.666, 8.5], [7.802, 0.412, 10.321], [6.353, 0.392, 9.614], [9.992, 1.498, 7.648], [9.932, 8.443, 11.824], [1.41, 1.772, 5.751], [3.702, 3.322, 9.875], [2.364, 9.515, 6.276], [7.235, 5.285, 6.404], [2.035, 9.213, 11.924], [2.109, 3.462, 10.256], [0.899, 7.736, 9.925], [9.162, 3.222, 11.026], [7.216, 5.497, 11.753], [4.112, 3.984, 8.467], [5.928, 7.349, 8.414], [10.37, 1.303, 6.067], [6.635, 5.63, 10.257], [10.439, 2.821, 11.931], [1.483, 3.366, 7.759], [7.724, 9.72, 11.507], [4.417, 9.859, 11.059], [8.433, 4.443, 11.752], [4.475, 4.089, 11.044], [8.346, 4.826, 5.288], [0.348, 2.159, 16.671], [3.869, 5.859, 20.692], [0.368, 0.608, 20.689], [9.161, 1.988, 18.785], [7.368, 8.386, 20.502], [5.666, 4.469, 18.456], [3.8, 1.739, 17.018], [4.004, 8.578, 18.378], [5.599, 7.202, 18.807], [2.003, 1.989, 18.779], [2.298, 6.798, 14.988], [0.369, 4.385, 22.078], [2.303, 9.744, 18.173], [9.117, 3.091, 22.449], [0.425, 4.719, 16.582], [2.118, 1.722, 20.972], [9.304, 3.624, 14.657], [5.618, 8.344, 22.457], [3.869, 4.384, 22.075], [7.794, 8.623, 14.232], [5.62, 1.721, 20.972], [2.014, 4.556, 18.623], [2.201, 7.257, 18.792], [7.337, 2.104, 16.972], [3.867, 3.132, 20.488], [9.015, 0.667, 17.113], [5.616, 2.02, 18.85], [2.122, 5.531, 22.509], [3.868, 0.606, 20.686], [9.118, 6.977, 20.989], [2.118, 3.091, 22.442], [3.939, 7.213, 16.775], [2.151, 6.013, 17.137], [9.119, 10.788, 22.506], [0.369, 5.861, 20.696], [7.318, 8.575, 18.361], [0.368, 9.641, 22.084], [1.978, 0.717, 16.68], [4.137, 8.488, 13.455], [5.618, 3.09, 22.444], [10.861, 3.136, 20.491], [9.134, 6.034, 17.274], [5.619, 5.53, 22.507], [0.411, 8.717, 18.354], [10.86, 8.388, 20.503], [9.116, 8.345, 22.464], [10.82, 7.234, 16.992], [7.367, 3.134, 20.489], [9.066, 7.229, 18.87], [9.118, 1.724, 20.974], [7.45, 3.428, 18.453], [5.621, 6.973, 20.985], [7.37, 4.383, 22.077], [7.304, 9.994, 16.792], [5.613, 9.79, 18.719], [9.233, 4.576, 18.677], [5.612, 0.731, 17.203], [3.869, 9.639, 22.081], [7.37, 5.859, 20.694], [2.12, 10.786, 22.503], [0.41, 3.342, 18.413], [5.617, 10.786, 22.504], [2.116, 8.345, 22.456], [9.12, 5.532, 22.51], [5.646, 5.753, 16.946], [3.788, 3.29, 18.358], [7.369, 9.639, 22.083], [3.724, 4.711, 16.887], [2.119, 6.974, 20.986], [7.369, 0.606, 20.689], [3.866, 8.384, 20.5], [9.052, 9.698, 18.6], [1.354, 6.735, 12.412], [2.085, 1.981, 14.832], [3.464, 8.507, 15.224], [5.724, 4.653, 15.25], [7.108, 3.163, 14.85], [8.714, 0.897, 15.084], [7.372, 7.108, 16.911], [4.5, 9.568, 16.425], [2.2, 9.678, 15.276], [0.466, 3.462, 15.135], [10.732, 10.146, 16.89], [6.146, 4.835, 12.776], [7.162, 10.365, 14.13]]}, "run_times": ["melt and quench of 2 cells with the learned potential PET-MAD, 64 runs (157 atoms): 2,881 to 5,072 s each on 4 vCPUs (AMD EPYC, Intel Xeon).", "r²SCAN relaxation, 128 runs (157 atoms): 194 to 1,286 s each on 16 vCPUs (AMD EPYC, Intel Xeon).", "HSE06 single point, 4 runs (157 atoms): 409 to 692 s each on 16 vCPUs (AMD EPYC)."]}